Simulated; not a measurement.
{"molecule": "Cr(CO)4", "what": "The cross section and rate for the ionisation of tetracarbonylchromium by electrons, with its polarisability, in the gas", "formula": "C4CrO4", "ligands": {"CO": "carbonyl"}, "about": "Each species is calculated as one molecule in vacuum, in its lowest form found. Molecules are chosen to fill series, and some have never been made.", "series": ["The ions of M(CO)4, in the gas", "The ions of Cr(CO)ₙ, in the gas"], "method": {"structure": "The lowest form found of the neutral, a singlet, from starts that the learned potential OrbMol-v2 proposed. It was relaxed in ωB97X-D3(BJ), in PySCF.", "cross_section": "The binary-encounter-Bethe (BEB) model of Kim and Rudd (Phys. Rev. A 50, 3954), a formula with no fitted constant, on the binding and kinetic energies of Hartree–Fock orbitals from PySCF 2.15.1. Those are in def2-TZVP. The level with the largest share (99%) of the orbital that ωB97X-D3(BJ)'s ion lacks is moved to ωB97M-V's vertical ionisation energy, as is any that lies above that, and the others keep Hartree–Fock's energies, which are often too deep. The rates depend strongly on those levels, so they're rougher than the peak. It's the total over all the ions that a collision gives, but leaves out excitation followed by autoionisation. Orbitals of like energies are listed together. Atoms beyond Ne have that basis uncontracted, and SBKJC core potentials, after Huo and Kim (Chem. Phys. Lett. 319, 576). Ionisation from those cores is left out.", "on_G₀W₀'s_levels": "The same sum, on ωB97X-D3(BJ)'s orbitals in that basis, with their binding energies from PySCF's G₀W₀ (density-fitted, by analytic continuation), and with no level moved. Each estimates a band of the photoelectron spectrum, without spin–orbit coupling, though beyond about 20 eV a real band often breaks up into satellites. Levels that DFT puts deeper than 40 eV only keep DFT's energies, and are marked so. A level's make-up is Löwdin's, in the free atoms' orbitals.", "dipole_and_polarisability": "ωB97M-V without its VV10 term, in PySCF, with all electrons in x2c-TZVPPall and diffuse functions. The polarisability is the electronic part alone, from the dipole in small static fields."}, "checks_against_measurements": ["On 1 measured peak cross section of a transition metal's compound, BEB on Hartree–Fock's levels is off by 0.30 Å² (2.0%), but that is too few to judge. BEB on G₀W₀'s levels is off by 9.7%.", "The rates, and the cross sections away from the peak, aren't checked.", "On 23 measured first photoelectron bands of transition metals' compounds (mostly closed shells), G₀W₀ is off by a mean of 0.25 eV (2.6%) and at most 0.7 eV, which passes the limit of 5% that was set beforehand. Their deeper levels aren't checked.", "On 16 measured polarisabilities (of hydrides, halides, three metallocenes and OsO4), ωB97M-V is off by a mean of 0.31 Å³ (3.6%), which passes the limit of 6% that was set beforehand, as do its trends. It had no case like this one, so this counts as unchecked."], "doubts": ["Some of these results are doubtful; see the notes after them."], "vertical_ionisation_energy_eV": {"ωB97M-V": 7.77, "PBE0-D3(BJ)": 8.03, "r²SCAN-D4": 8.29, "B2GP-PLYP-D3(BJ)": 8.83, "CCSD(T)": 8.13}, "Hartree–Fock_orbitals_[binding_eV,kinetic_eV,electrons]": [[8.9, 92.4, 2], [9.2, 95.6, 2], [9.5, 104.9, 2, "moved to the ionisation energy"], [16.0, 55.4, 6], [16.7, 54.2, 4], [17.1, 51.6, 4], [17.6, 51.1, 8], [18.8, 52.4, 2], [21.3, 69.9, 4], [21.9, 70.1, 2], [22.5, 59.6, 2], [40.7, 77.4, 8], [60.6, 82.9, 6], [95.6, 45.6, 2], [309.2, 436.2, 8], [561.7, 794.4, 8]], "BEB_cross_section_Å²": {"8 eV": 0.0207, "10 eV": 0.371, "12 eV": 0.884, "15 eV": 1.56, "20 eV": 3.4, "30 eV": 7.68, "50 eV": 12.0, "70 eV": 13.6, "100 eV": 14.1, "200 eV": 12.4, "500 eV": 7.9, "1000 eV": 4.96}, "its_peak": {"eV": 98, "Å²": 14.1}, "BEB_rate_coefficient_for_Maxwellian_electrons_m³_per_s": {"kT = 2 eV": {"value": 4.4e-16, "with_the_methods'_highest_and_lowest_ionisation_energies": [3.3e-16, 4.4e-16]}, "kT = 3 eV": {"value": 2.6e-15, "with_the_methods'_highest_and_lowest_ionisation_energies": [2.2e-15, 2.6e-15]}, "kT = 5 eV": {"value": 1.5e-14, "with_the_methods'_highest_and_lowest_ionisation_energies": [1.3e-14, 1.5e-14]}, "kT = 10 eV": {"value": 7.9e-14, "with_the_methods'_highest_and_lowest_ionisation_energies": [7.5e-14, 7.9e-14]}}, "on_G₀W₀'s_levels": {"G₀W₀_levels_[binding_eV,kinetic_eV,electrons,make-up]": [[7.8, 99.8, 4, "70% Cr 3d, 20% O 2p"], [8.0, 98.3, 2, "70% Cr 3d, 20% O 2p"], [14.0, 58.3, 4, "34% O 2p, 30% C 2s"], [14.2, 60.9, 2, "27% C 2s, 25% O 2p"], [15.0, 55.5, 4, "69% O 2p, 28% C 2p"], [15.4, 52.5, 4, "58% O 2p, 33% C 2p"], [15.9, 52.4, 8, "60% O 2p, 32% C 2p"], [16.3, 57.0, 2, "48% O 2p, 22% C 2p"], [18.3, 70.2, 4, "53% O 2p, 20% O 2s"], [18.9, 70.2, 2, "55% O 2p, 20% O 2s"], [19.2, 57.2, 2, "30% C 2s, 29% O 2p"], [34.0, 78.2, 4, "57% O 2s"], [34.7, 78.8, 4, "57% O 2s"], [52.7, 82.6, 6, "98% Cr 3p", "DFT's"], [82.7, 45.4, 2, "95% Cr 3s", "DFT's"], [282.7, 435.4, 8, "99% C 1s", "DFT's"], [524.9, 793.7, 8, "100% O 1s", "DFT's"]], "BEB_cross_section_Å²": {"8 eV": 0.0325, "10 eV": 0.642, "12 eV": 1.23, "15 eV": 2.08, "20 eV": 5.02, "30 eV": 10.0, "50 eV": 14.7, "70 eV": 16.4, "100 eV": 16.8, "200 eV": 14.4, "500 eV": 9.11, "1000 eV": 5.69}, "its_peak": {"eV": 92, "Å²": 16.8}, "BEB_rate_coefficient_for_Maxwellian_electrons_m³_per_s": {"kT = 2 eV": 6.7e-16, "kT = 3 eV": 3.9e-15, "kT = 5 eV": 2.1e-14, "kT = 10 eV": 1e-13}, "agreement": "Its first level, at 7.83 eV, is 1% above ωB97M-V's vertical ionisation energy. Its peak is 19% above that on Hartree–Fock's levels, and its rate at kT = 3 eV is 47% above theirs."}, "in_ωB97M-V": {"dipole_moment_D": 3.87, "mean_polarisability_Å³": 14.4}, "atoms_in_ωB97X-D3(BJ)_Å": "Cr 0.000 0.000 0.000; C -1.072 -1.542 -0.361; O -1.776 -2.390 -0.653; C -1.540 0.982 0.144; O -2.502 1.602 0.210; C 0.046 0.333 -1.801; O 0.056 0.553 -2.926; C 0.993 1.611 0.275; O 1.506 2.625 0.358", "notes_on_the_results": {"doubts": ["ωB97M-V is 0.35 eV from CCSD(T) for the vertical ionisation energy, so the main value is unsure."]}, "run_times": ["ωB97X-D3(BJ) relaxations of a neutral species, with its vibrations, and its single points in four functionals and with spin–orbit coupling, and its ions at that structure, its Hartree–Fock orbitals and its dipole in small fields, in PySCF (9 atoms): 1,621 s on 8 vCPUs (AMD EPYC).", "ωB97X-D3(BJ) single points of a neutral and its cation, with the neutral's Hartree–Fock orbitals and G0W0 levels, in PySCF (9 atoms): 218 s on 8 vCPUs (AMD EPYC)."]}